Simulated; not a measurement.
{"formula": "Li3NiOF3", "space_group": "P4/mmm", "property": "effective masses", "method": {"name": "r²SCAN+U without spin–orbit coupling or phonons, as the bare bands' conductivity masses, averaged over each edge's carriers at 300 K", "program": "The DFT code and BoltzTraP2 26.3.1"}, "notes": ["A carrier's mass is the harmonic mean over directions.", "The distance to the next band is the least at one k-point, among the states within 0.1 eV of the edge.", "The masses are averaged over magnetic domains.", "The moments are held in their order, which a real crystal may have lost at 300 K. Another order, even of nearly the same energy, can halve or double a heavy mass.", "Values are capped at 50 mₑ. A heavier mass is only rough, and the interpolation's noise can make it far too light.", "These masses can depend strongly on the U, and with the same U two codes differed by a quarter in one of our tests. Real carriers in such a crystal may hop as small polarons, which are left out.", "The remaining notes are on the crystal's structure and ground state.", "In our tests on five chlorides and bromides, the gap in r²SCAN with a U was up to 1.5 eV too narrow. We have tested no fluoride, whose gap may be several eV too narrow.", "r²SCAN+U can choose the wrong magnetic order, or give one to a crystal that really has none."], "caution": "Some of these results are doubtful; see the notes after them.", "structure": {"cell": {"a": 2.872, "c": 8.172}, "sites": [["Li", "1a", 0, 0, 0], ["Li", "2h", 0.5, 0.5, 0.2479], ["Ni", "1b", 0, 0, 0.5], ["O", "1d", 0.5, 0.5, 0.5], ["F", "1c", 0.5, 0.5, 0], ["F", "2g", 0, 0, 0.2397]], "relaxed_in": "r²SCAN+U (U = 2.4 eV on Ni)", "starting_structure": "a calculated one from the Materials Project"}, "values": {"electron_mass_mₑ": 15, "electron_masses_by_direction_mₑ": {"in the ab plane": 14, "along c": 21}, "electron_density_of_states_mass_mₑ": 8.7, "effective_density_of_conduction_states_at_300_K_per_cm3": 6.5e+20, "distance_to_the_next_conduction_band_of_its_spin_eV": 0.26, "hole_mass_mₑ": 0.86, "hole_masses_by_direction_mₑ": {"in the ab plane": 0.57, "along c": "over 50"}, "hole_density_of_states_mass_mₑ": 2.1, "effective_density_of_valence_states_at_300_K_per_cm3": 7.5e+19, "distance_to_the_next_valence_band_of_its_spin_eV": 0.78}, "ground_state": {"method": "r²SCAN+U", "program": "dft", "energy_above_hull_meV_per_atom": 55, "magnetic_order": "antiferromagnetic"}, "notes_on_the_results": {"notes": ["Holes: 0.57 mₑ in the ab plane and over 100000 along c, with a harmonic mean of 0.86. Their density-of-states mass, with all bands and valleys, is 2.07 mₑ. At the edge's own wavevector, the next band of its spin lies 1.00 eV lower. Among the states within 0.1 eV of the edge, that vertical distance falls to about 0.78 eV.", "The magnetic cell is twice as large as the crystal's primitive cell. That folds the bands, so the next band can be the same one, brought from another wavevector.", "The remaining notes are on the crystal's structure and ground state.", "Learned potentials relaxed some other structures of this formula and put them higher, and DFT didn't calculate them, so one may still be lower."], "on_the_method": {"known_error": "We have no test on magnets or on bands as narrow as its electrons', whose masses depend strongly on the functional and the U, and whose real carriers often hop as small polarons."}}, "run_times": {"this_property": ["r²SCAN+U single point with band energies, 6 runs (16 atoms, 320 k-points, spin-polarised): from 8 s (bands at 1 k-point) to 19 s (bands at 320 k-points) on 16 vCPUs, summing to 79 s.", "BoltzTraP2, band interpolation and Boltzmann transport (16 atoms, 6 bands, 490 irreducible k-points): 5 s on 4 vCPUs (AMD EPYC).", "Together these used 21 vCPU-minutes."]}}